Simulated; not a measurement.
{"formula": "AgBi2F12", "space_group": "P-1", "property": "surface energy and band edges", "of": {"face": "(1 0 1)", "termination": "F, with F at 0.12 Å and F at 0.96 Å beneath it as cut"}, "method": {"name": "r²SCAN+rVV10 on a slab, with HSE06 for the band edges that are marked so", "program": "dft", "known_error": "Magnets with a gap are untested, and on ten faces of other crystals ionisation energies were on average 0.8 eV too low in r²SCAN and 0.4 eV off in HSE06, and up to 1.7 and 1.1 too low."}, "notes": ["The slab was started in the crystal's magnetic order, and no other was tried at the face.", "Layers, chains or molecules can stay where the learned potential left them, with forces under the limit, so the outer atoms' moves are unsure.", "The moments are sizes, for each element's outermost atoms, however deep those lie. Each is within a sphere whose radius is about 0.4 of its atom's shortest bond, so a change in that bond at the face changes the value by that alone.", "The cut breaks 3.6 Ag–F (2.39 Å) bonds per nm², for the two new faces together.", "The slab's atoms weren't shaken in DFT, so any distortion that orders the orbitals at the face may have been missed. In our tests with a U on six faces whose ions have a choice of orbitals, shaking lowered two surface energies, by 12 and 23%.", "The slab is bare and stoichiometric. A learned potential (PET-OMat) chose its cut and starting positions, from which r²SCAN+rVV10 relaxed it, with its middle held. A reconstruction may have been missed.", "The remaining notes are on the crystal's structure and ground state.", "Without a U, the gap in r²SCAN+rVV10 of a compound with moments on an open d shell can be several times too narrow.", "r²SCAN+rVV10 can choose the wrong magnetic order, or give one to a crystal that really has none."], "values": {"surface_energy_J_per_m2": 0.21, "ionisation_energy_eV": 9.52, "electron_affinity_eV": 8.44, "ionisation_energy_hse06_eV": 10.71, "electron_affinity_hse06_eV": 7.85, "gap_at_face_eV": 1.07, "tensile_surface_stress_averaged_over_directions_N_per_m": 0.2, "outer_atoms_move_out_from_slab_middle_A": {"F": -0.03}, "moment_within_spheres_of_topmost_atoms_μB": {"Ag": 0.58}, "their_moment_within_spheres_in_the_crystal_μB": {"Ag": 0.6}}, "structure": {"cell": {"a": 5.022, "b": 5.493, "c": 8.687, "alpha": 76.87, "beta": 89.71, "gamma": 66.81}, "sites": [["Ag", "1a", 0, 0, 0], ["Bi", "2i", 0.2293, 0.5283, 0.7188], ["F", "2i", 0.1854, 0.2384, 0.2785], ["F", "2i", 0.1668, 0.2657, 0.6167], ["F", "2i", 0.1946, 0.2806, 0.9344], ["F", "2i", 0.2959, 0.7486, 0.8712], ["F", "2i", 0.3133, 0.7605, 0.5342], ["F", "2i", 0.3457, 0.7027, 0.2207]], "relaxed_in": "r²SCAN+rVV10", "starting_structure": "a measured one from the Crystallography Open Database", "slab": {"atoms": 150, "thickness_A": 19.4, "surface_cell": {"a": 10.99, "b": 11.42, "gamma": 61.3}}}, "ground_state": {"method": "r²SCAN+rVV10", "program": "dft", "energy_above_hull_meV_per_atom": 0, "magnetic_order": "antiferromagnetic"}, "notes_on_the_results": {"notes": ["The values leave out spin–orbit coupling, which takes the crystal's gap from 1.07 to 1.06 eV, and can move both band edges.", "The remaining notes are on the crystal's structure and ground state.", "Its volume ends 6% smaller than in the measured structure from which it began. The calculation leaves out thermal and zero-point expansion."]}, "run_times": {"this_property": ["The learned potential PET-OMat, first guess at the structure, which DFT may not use (30 atoms): 9 s on 4 vCPUs (Intel Xeon).", "The learned potential PET-OMat, screening and relaxations of candidate slabs, 4 runs: from 3.5 min (at most 96 atoms, 1 face) to 10 min (at most 96 atoms, 11 faces) on 16 vCPUs (AMD EPYC), summing to 25 min.", "r²SCAN+rVV10 relaxation in a fixed cell, 6 runs (spin-polarised, cell with vacuum): from 42 s (60 atoms, 6 k-points, 7 steps) to 4.5 min (150 atoms, 4 k-points, 6 steps) on 16 vCPUs (AMD EPYC), summing to 16 min.", "r²SCAN+rVV10 single point, 12 runs (spin-polarised): from 13 s (30 atoms, 28 k-points) to 3.0 min (150 atoms, 6 k-points, cell with vacuum) on 16 vCPUs (AMD EPYC), summing to 14 min.", "r²SCAN+rVV10 single point with band energies, 4 runs (spin-polarised): from 13 s (30 atoms, 16 k-points, bands at 1 k-point) to 5.4 min (150 atoms, 4 k-points, bands at 14 k-points, cell with vacuum) on 16 vCPUs (AMD EPYC), summing to 14 min.", "HSE06 single point with band energies (30 atoms, 16 k-points, bands at 2 k-points, spin-polarised): 77 s on 16 vCPUs (AMD EPYC).", "HSE06 single point (60 atoms, 6 k-points, spin-polarised, cell with vacuum): 50 min on 16 vCPUs (AMD EPYC).", "HSE06 single point (90 atoms, 4 k-points, spin-polarised, cell with vacuum): 4.0 h on 32 vCPUs (Intel Xeon).", "HSE06 single point, unfinished (90 atoms, 4 k-points, spin-polarised, cell with vacuum): 5.0 h on 32 vCPUs (AMD EPYC).", "Together these used 320 vCPU-hours.", "These runs were for 3 cuts of its faces together."]}}